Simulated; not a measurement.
{"formula": "Na2BiNpO6", "space_group": "P2_1/c", "property": "spin–orbit splittings at the band edges", "method": {"name": "r²SCAN with spin–orbit coupling", "program": "dft", "known_error": "In our tests on 11 semiconductors with no atom heavier than tellurium, r²SCAN's split-off energies were typically 5% under the measured ones (in Carrier and Wei, arXiv:cond-mat/0403409), while its gaps are usually too narrow, and its spin splittings have had only one test against measurement (Sakano et al., arXiv:1205.3005)."}, "notes": ["The bands, and so the gap, were made self-consistent with spin–orbit coupling, with no atom moved.", "The crystal has an inversion, which with time reversal keeps every level twofold, so no band's spins are split.", "The remaining notes are on the crystal's structure and ground state.", "Where empty 5f levels set the gap, that in r²SCAN can be far narrower than a hybrid functional's, and we haven't tested it against measurement.", "With spin–orbit coupling a gap in r²SCAN is usually too narrow, so it needn't be nearer the real one than the gap without."], "values": {"r²SCAN_gap_without_the_coupling_eV": 0.5, "r²SCAN_gap_with_the_coupling_eV": 0.36, "valence_top_at": "Γ", "conduction_bottom_at": "Γ", "valence_spin_splitting_meV": 0, "valence_spin_splitting_coefficient_α_eV_Å": 0, "conduction_spin_splitting_meV": 0, "conduction_spin_splitting_coefficient_α_eV_Å": 0}, "structure": {"cell": {"a": 5.747, "b": 5.928, "c": 10.061, "beta": 124.75}, "sites": [["Na", "4e", 0.2384, 0.0449, 0.7472], ["Bi", "2a", 0, 0, 0], ["Np", "2d", 0.5, 0, 0.5], ["O", "4e", 0.1583, 0.1775, 0.4471], ["O", "4e", 0.2666, 0.7154, 0.4372], ["O", "4e", 0.379, 0.0481, 0.2693]], "relaxed_in": "r²SCAN", "starting_structure": "a calculated one from the Alexandria database"}, "ground_state": {"method": "r²SCAN", "program": "dft", "energy_above_hull_meV_per_atom": 59, "magnetic_order": "none"}, "notes_on_the_results": {"notes": ["Without the coupling, neither edge is a threefold level that lies clear of the other bands, so no split-off energy is given."]}, "run_times": {"this_property": ["r²SCAN+SOC single point with band energies (20 atoms, 60 k-points, with a search for the band edges over many further k-points): 5.1 min on 16 vCPUs (AMD EPYC)."]}}